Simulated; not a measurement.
{"formula": "Cd3O2S", "space_group": "Cc", "property": "Pockels effect", "method": {"name": "r²SCAN perturbation theory for χ⁽²⁾, the Raman tensors, the Born charges and the vibrations at Γ, in a clamped cell at 0 K and at low optical frequency", "program": "The DFT code, with our own scripts for combining those by Veithen, Gonze and Ghosez's formula", "known_error": "The error of these figures isn't known, since our tests against measurement counted no such run."}, "notes": ["The remaining notes are on the crystal's structure and ground state.", "The gap of an oxide of Zn, Cd, In or tetravalent Sn in r²SCAN is often half the real one."], "caution": "Some of these results are doubtful; see the notes after them.", "structure": {"cell": {"a": 6.493, "b": 11.371, "c": 6.449, "beta": 108.76}, "sites": [["Cd", "4a", 0, 0.0804, 0], ["Cd", "4a", 0.0561, 0.2263, 0.5059], ["Cd", "4a", 0.0568, 0.3956, 0.0427], ["O", "4a", 0.4116, 0.2587, 0.6427], ["O", "4a", 0.4101, 0.4185, 0.1387], ["S", "4a", 0.4112, 0.0903, 0.1324]], "relaxed_in": "r²SCAN", "starting_structure": "a calculated one from the Alexandria database"}, "values": {"largest_r_pm_per_V": null, "largest_n3r_pm_per_V": null, "largest_n3r_over_the_permittivity_along_the_field_pm_per_V": null}, "ground_state": {"method": "r²SCAN", "program": "dft", "energy_above_hull_meV_per_atom": 88, "magnetic_order": "none"}, "notes_on_the_results": {"notes": ["This run failed a check, so its figures are only in these notes, as calculated, and aren't given as values. In r²SCAN the least direct gap is only 0.42 eV, under our limit of 0.7 eV, below which a response of third order depends strongly on the gap, and may not be converged.", "The electrons' response keeps r²SCAN's own gap, which is about 0.4 eV on its k-mesh, though a mesh can miss the band edges. The cell is clamped, as above its acoustic resonances, so the part that a piezoelectric strain adds is left out.", "r in pm/V, with its electrons' and its ions' parts in brackets, and x along a, y along b and z normal to both: r₃₃ = −7.28 (−9.30, +2.02), r₁₁ = +4.04 (+5.03, −0.99), r₂₁ = −3.84 (−4.59, +0.75), r₆₂ = −3.71 (−4.43, +0.72), r₁₃ = +3.00 (+3.44, −0.44), r₂₃ = +2.81 (+3.10, −0.29), and the other independent entries are smaller.", "The largest coefficient for any polarisation of the light and direction of the field is 7.30 pm/V, for light polarised at θ = 3° from z and φ = 0° from x, and a field at θ = 4° from z and φ = 180° from x. The clamped permittivity along that field is 11.8.", "Of that coefficient, taken as positive, the electrons give +9.30 pm/V and the ions −2.00. The ions' largest parts come from the vibrations at 349 cm⁻¹ (−1.48 pm/V, with its kinetic energy 85% on O), 134 cm⁻¹ (−0.52 pm/V, with 99% on Cd) and 256 cm⁻¹ (−0.42 pm/V, with 77% on S and 16% on Cd).", "The electrons' refractive index n at low frequency is 2.538 for light polarised along b; 2.538 at θ = 53° from z and φ = 0° from x; 2.604 at θ = 37° from z and φ = 180° from x (x lies along a, and z is normal to a and b). A field E changes the refractive index n by −n³rE/2.", "The product n³r reaches 125 pm/V, for about the same light and field as r.", "The ratio of n³r to the clamped permittivity along the field reaches 10.6 pm/V, for about the same light and field as r."]}, "run_times": {"this_property": ["r²SCAN DFPT Raman tensors and χ⁽²⁾ with their ground state (12 atoms, 4×4×4 k-mesh, 7×7×7 k-mesh for the density and further k-points of its own for the field's response): 25 min on 16 vCPUs (AMD EPYC).", "r²SCAN DFPT Γ-point phonons, permittivity and Born charges with their ground state (12 atoms, 192 k-points, further k-points of its own for the field's response): 6.4 min on 16 vCPUs (Intel Xeon).", "Together these used 8.3 vCPU-hours."]}}